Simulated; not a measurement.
{"what": "The passage of one Li atom through monolayer 1H-MoS₂ with two neighbouring S vacancies in the upper face.", "series": ["Metals through monolayer 1H-MoS₂ with two neighbouring S vacancies in the upper face (the metal changes)", "Li through openings in monolayer 1H-MoS₂ (the opening changes)"], "method": "Plane-wave PAW DFT in our DFT code, with a smooth cutoff about 450 eV, Gaussian smearing of 0.01 eV, a dipole correction and a search for lower electronic states at each minimum and top. Structures, and every value that names no other method, are from r²SCAN+rVV10 on Γ alone, at its own lattice constant. The values of HSE06+rVV10, rev-vdW-DF2, RPBE are single points at those structures, and not their own minima or saddles. HSE06's rVV10 has our DFT code's own fitted damping. RPBE has no dispersion. VASP 6.6.1 repeated r²SCAN+rVV10's single points with its own PAW datasets, at 600 eV. Each value under energies includes the change that r²SCAN+rVV10 gave on a Γ-centred 3×3 k-mesh. The periodic cell is neutral, with one guest, and the sheet free-standing, with no substrate, metal film or field. Energies are static, with no zero-point or thermal terms, and with collinear spin and no spin–orbit coupling.", "search": "The learned potential PET-MAD-S 1.6 proposed the structures: it dropped the atom on up to ten spots of each face (or of one, where they're alike) and put it at 16 random places in the sheet, all within 2.3 Å of the defect's middle, and relaxed 14 ways through, of which 3 had their minima relaxed in DFT. The minima and tops given here were then relaxed in r²SCAN+rVV10, with every atom free and the cell fixed, the tops by a climbing elastic band. The atom was also dropped into the widest channel in r²SCAN+rVV10 itself. The path is the lowest over all those hops, which may be joined through copies by symmetry. Hops that looked far lower than the highest weren't climbed. No path was tried on which the atom stays behind in place of one of the sheet's, so a lower route may exist. The landings and the path were chosen on the coarser k-mesh. In choosing the deepest minimum, one more within 0.15 eV of the lowest was also compared on the finer one.", "lab_check": "The barriers are unchecked, as we found no measured one for a metal's passage through a known opening. Against related measurements, mostly on supported sheets or bulk crystals, r²SCAN+rVV10 missed two of our marks. Taking a top under the free atom's energy plus 0.3 eV as passable, it gave 4 of 5 reported outcomes (3 of them inferred with DFT's help), but not the only one that was blocked, Au at bilayer silica. For K on graphene it gave a binding 46% (0.46 eV) stronger, and a height just over 7% lower, than those on graphite, against marks of 25% and 7%. It met our marks on 6 bond lengths in graphene's holes (1.2% off on average; 4 are EXAFS fits of N-doped carbon powders) and on adatoms' sites and magnetism (5 of 6 right, but not Co's site).", "known_errors": "The search can miss a lower path or minimum. A second one, with other random starts and twice the effort, moved 5 of 58 random cases' barriers by over 0.1 eV: one down by 0.4 eV (53%), and four up by 8 to 14%. Another learned potential led DFT to a barrier over 0.1 eV lower in 2 of 27 (by 4 to 5%), and to such a deeper minimum in 1 of 28 (by 7% of its binding). Cells about twice as large moved 10 barriers by 0.05 eV on average (1.5% of their mean, but 45% of the smallest), and their binding energies by up to 7%, though the cases that depend most on the k-mesh weren't among them. In 4 cases VASP, on the same structures, differed by up to 0.02 eV in the barrier (at most 8%) and up to 0.13 eV in the binding energy (29% of that one).", "definitions": "A minimum counts if the guest has pulled none of the sheet's atoms from its place and lies within 3.1 Å of the defect's axis, or else only where no other was found. A landing is the lowest such one that an atom dropped from that side relaxed into, which can lie within the sheet, or at which the proposed paths stopped at over 2.1 Å from the middle on that side, if the way from there has the same top. A barrier is the path's top over that landing, so it leaves out the energy to get away again afterwards. The binding energy is the free atom's and the empty sheet's, less that of the deepest minimum that counts, which needn't lie on the path. A height is over the sheet's middle plane, as that lies about the atom. The solid metal is bcc Li.", "empty_sheet": {"cell": "Mo27S52", "unstrained_lattice_constant_A": 3.172, "faces_are_alike": false, "widest_straight_channel_radius_to_the_nuclei_A": 1.65, "cell_moment_muB": {"r²SCAN+rVV10": 0.0, "HSE06+rVV10": 0.0, "rev-vdW-DF2": 0.0, "RPBE": 0.0, "r²SCAN+rVV10 in VASP": 0.0}, "highest_filled_and_lowest_empty_level_from_the_upper_vacuum_eV": {"r²SCAN+rVV10": [-6.02, -4.98], "HSE06+rVV10": [-6.29, -4.82]}, "about": "This is the lowest form that was found from starts near the plain cut. One whose atoms have hopped to other sites could be lower.", "largest_move_as_the_opening_relaxed_A": 0.29}, "free_atom_moment_muB": {"r²SCAN+rVV10": 1.0, "HSE06+rVV10": 1.0, "rev-vdW-DF2": 1.0, "RPBE": 1.0, "r²SCAN+rVV10 in VASP": 1.0}, "energies": {"barrier_from_above_eV": {"r²SCAN+rVV10": 4.61, "HSE06+rVV10": 4.69, "rev-vdW-DF2": 4.56, "RPBE": 4.49, "r²SCAN+rVV10 in VASP": 4.62}, "barrier_from_below_eV": {"r²SCAN+rVV10": 4.58, "HSE06+rVV10": 4.61, "rev-vdW-DF2": 4.55, "RPBE": 4.44, "r²SCAN+rVV10 in VASP": 4.59}, "binding_energy_eV": {"r²SCAN+rVV10": 2.8, "HSE06+rVV10": 2.9, "rev-vdW-DF2": 2.62, "RPBE": 2.38, "r²SCAN+rVV10 in VASP": 2.81}, "top_over_the_free_atom_eV": {"r²SCAN+rVV10": 1.8, "HSE06+rVV10": 1.78, "rev-vdW-DF2": 1.95, "RPBE": 2.11, "r²SCAN+rVV10 in VASP": 1.81}, "deepest_minimum_over_the_solid_metal_eV": {"r²SCAN+rVV10": -1.18}, "top_over_the_solid_metal_eV": {"r²SCAN+rVV10": 3.42}, "deepest_minimum_over_an_adatom_on_the_perfect_sheet_eV": {"r²SCAN+rVV10": -0.9, "HSE06+rVV10": -0.98, "rev-vdW-DF2": -0.89, "RPBE": -0.97}, "top_over_an_adatom_on_the_perfect_sheet_eV": {"r²SCAN+rVV10": 3.71, "HSE06+rVV10": 3.71, "rev-vdW-DF2": 3.67, "RPBE": 3.52}}, "agreement": {"barrier_from_above": "The 4 functionals span 0.20 eV (4% of r²SCAN+rVV10's value), and agree on the sign.", "binding_energy": "The 4 functionals span 0.52 eV (19% of r²SCAN+rVV10's value), and agree on the sign.", "top_over_the_free_atom": "The 4 functionals span 0.33 eV (18% of r²SCAN+rVV10's value), and agree on the sign."}, "rates": {"about": "log₁₀ of the passages a second of an atom at the upper landing, by Arrhenius's law with an assumed, and not calculated, attempt frequency of 10¹³ per second. It leaves out getting away on the far side, and the atom's leaving by easier ways.", "at_100_C": {"r²SCAN+rVV10": -49.3, "HSE06+rVV10": -50.3, "rev-vdW-DF2": -48.6, "RPBE": -47.6, "spread_in_decades": 2.7}, "at_400_C": {"r²SCAN+rVV10": -21.5, "HSE06+rVV10": -22.1, "rev-vdW-DF2": -21.1, "RPBE": -20.6, "spread_in_decades": 1.5}}, "landing_from_above": {"height_A": 2.45, "nearest_neighbours_A": {"S": [2.55, 2.58], "Mo": [2.93, 2.96]}, "guest_hirshfeld_moment_muB": 0.01, "guest_bader_charge_e": 0.91, "largest_move_of_a_sheet_atom_A": 0.08, "cell_moment_muB": {"r²SCAN+rVV10": 1.0, "HSE06+rVV10": 1.0, "rev-vdW-DF2": 1.0, "RPBE": 1.0, "r²SCAN+rVV10 in VASP": 1.0}, "highest_filled_and_lowest_empty_level_from_the_upper_vacuum_eV": {"r²SCAN+rVV10": [-5.1, -4.61], "HSE06+rVV10": [-5.46, -4.46]}}, "landing_from_below": {"height_A": -3.07, "nearest_neighbours_A": {"S": [2.37, 2.37, 2.4], "Mo": [3.03]}, "guest_hirshfeld_moment_muB": 0.0, "guest_bader_charge_e": 0.91, "largest_move_of_a_sheet_atom_A": 0.08, "cell_moment_muB": {"r²SCAN+rVV10": 1.0, "HSE06+rVV10": 1.0, "rev-vdW-DF2": 1.0, "RPBE": 1.0, "r²SCAN+rVV10 in VASP": 1.0}, "highest_filled_and_lowest_empty_level_from_the_upper_vacuum_eV": {"r²SCAN+rVV10": [-5.35, -4.95], "HSE06+rVV10": [-5.65, -4.84]}}, "top_of_the_path": {"height_A": 0.54, "nearest_neighbours_A": {"S": [2.31, 2.35, 2.36], "Mo": [2.52, 2.53, 2.92, 2.99]}, "guest_hirshfeld_moment_muB": 0.02, "guest_bader_charge_e": 0.85, "sheet_bonds_opened": ["Mo–S from 2.40 to 3.82 Å", "Mo–S from 2.39 to 4.15 Å", "Mo–S from 2.52 to 4.27 Å"], "sheet_bonds_made": ["Mo–S from 3.92 to 2.58 Å", "Mo–S from 3.68 to 2.52 Å"], "largest_move_of_a_sheet_atom_A": 1.97, "cell_moment_muB": {"r²SCAN+rVV10": 1.0, "HSE06+rVV10": 1.0, "rev-vdW-DF2": 1.0, "RPBE": 1.0, "r²SCAN+rVV10 in VASP": 1.0}, "highest_filled_and_lowest_empty_level_from_the_upper_vacuum_eV": {"r²SCAN+rVV10": [-5.44, -5.14], "HSE06+rVV10": [-5.75, -5.09]}, "energy_of_bending_the_sheet_alone_eV": 4.57}, "path": {"about": "From above to below, in r²SCAN+rVV10, without the finer mesh. Energies count from the landing from above, and the images' include the smearing's entropy.", "steps": [{"minimum_eV": 0.0, "height_A": 2.45, "nearest_neighbours_A": {"S": [2.55, 2.58], "Mo": [2.93, 2.96]}}, {"hop": "not climbed, as it looked far lower than the highest"}, {"minimum_eV": 0.14, "height_A": 3.05, "nearest_neighbours_A": {"S": [2.39, 2.39, 2.42]}}, {"hop": "not climbed, as it looked far lower than the highest"}, {"minimum_eV": 0.37, "height_A": 2.5, "nearest_neighbours_A": {"S": [2.39, 2.52], "Mo": [3.02, 3.02]}}, {"hop": "climbed", "top_eV": 4.56, "images_height_A": [2.5, 2.33, 2.21, 2.09, 1.31, 0.54, -0.01, -0.36, -0.68], "images_eV": [0.37, 0.69, 2.53, 4.09, 4.35, 4.56, 4.36, 4.11, 4.01], "images_cell_moment_muB": [1.0, 1.0, 1.0, 1.0, 1.0, 1.0, 1.0, 1.0, 1.0]}, {"minimum_eV": 4.01, "height_A": -0.68, "nearest_neighbours_A": {"S": [2.17, 2.18, 2.27, 2.44], "Mo": [2.56, 2.72, 2.85]}}, {"hop": "climbed", "top_eV": 4.33, "images_height_A": [-0.68, -0.88, -1.21, -2.03, -2.84, -3.07, -3.05], "images_eV": [4.01, 4.33, 4.15, 2.64, 1.24, 0.15, 0.53], "images_cell_moment_muB": [1.0, 1.0, 1.0, 1.0, 1.0, 1.0, 1.0], "its_dips_relaxed": [{"minimum_eV": 0.04, "height_A": -3.06, "nearest_neighbours_A": {"S": [2.38, 2.38, 2.39], "Mo": [3.03]}}]}, {"minimum_eV": 0.53, "height_A": -3.05, "nearest_neighbours_A": {"S": [2.38, 2.4, 2.4], "Mo": [2.99]}}, {"hop": "not climbed, as it looked far lower than the highest"}, {"minimum_eV": 0.03, "height_A": -3.03, "nearest_neighbours_A": {"S": [2.39, 2.39, 2.41], "Mo": [2.99]}}, {"hop": "not climbed, as it looked far lower than the highest"}, {"minimum_eV": 0.14, "height_A": -3.08, "nearest_neighbours_A": {"S": [2.39, 2.39, 2.42]}}, {"hop": "not climbed, as it looked far lower than the highest"}, {"minimum_eV": 0.03, "height_A": -3.07, "nearest_neighbours_A": {"S": [2.37, 2.37, 2.4], "Mo": [3.03]}}], "crosses_this_far_from_the_axis_A": 2.9, "higher_paths_tops_eV": [4.76, 4.79]}, "structures": {"about": "Cartesian positions in Å, from r²SCAN+rVV10, of the guest and of 24 of the sheet's atoms about its way.", "cell": [[14.276, 8.242, 0.0], [-14.276, 8.242, 0.0], [0.0, 0.0, 17.0]], "empty": ["Mo 3.93 -3.19 -0.04", "Mo 2.29 -0.49 -0.14", "S 3.82 -1.36 1.50", "S 3.97 -1.36 -1.61", "Mo 5.52 -0.45 0.02", "Mo -0.72 -0.41 -0.17", "S 0.77 -1.40 -1.71", "Mo -2.32 2.27 -0.09", "S -0.82 1.36 -1.71", "Mo 0.72 2.22 -0.14", "S 2.13 1.23 1.49", "S 2.38 1.37 -1.64", "S 0.73 3.99 1.50", "S 0.81 4.11 -1.61", "Mo 3.91 2.26 0.03", "S 5.50 1.36 1.59", "S 5.54 1.39 -1.51", "S 3.92 4.08 1.59", "S 3.97 4.10 -1.51", "Mo 0.80 -3.15 -0.09", "S 2.34 -4.04 1.52", "S 2.36 -4.14 -1.60", "S -2.17 -1.25 1.49", "S -2.34 -1.35 -1.62"], "landing_from_above": ["Li 1.43 -1.76 2.32", "Mo 3.94 -3.20 -0.04", "Mo 2.27 -0.42 -0.18", "S 3.80 -1.35 1.48", "S 3.98 -1.37 -1.61", "Mo 5.52 -0.45 0.02", "Mo -0.70 -0.42 -0.15", "S 0.77 -1.41 -1.72", "Mo -2.31 2.27 -0.08", "S -0.82 1.36 -1.70", "Mo 0.73 2.24 -0.14", "S 2.13 1.26 1.50", "S 2.38 1.41 -1.66", "S 0.73 4.00 1.49", "S 0.80 4.13 -1.61", "Mo 3.91 2.27 0.02", "S 5.49 1.36 1.59", "S 5.54 1.39 -1.51", "S 3.92 4.09 1.59", "S 3.98 4.12 -1.51", "Mo 0.78 -3.20 -0.14", "S 2.33 -4.05 1.51", "S 2.40 -4.16 -1.61", "S -2.16 -1.26 1.50", "S -2.33 -1.35 -1.61"], "landing_from_below": ["Li -0.80 -0.46 -3.19", "Mo 3.93 -3.19 -0.03", "Mo 2.32 -0.43 -0.17", "S 3.82 -1.34 1.48", "S 3.99 -1.37 -1.61", "Mo 5.53 -0.45 0.01", "Mo -0.76 -0.43 -0.16", "S 0.80 -1.39 -1.70", "Mo -2.35 2.25 -0.10", "S -0.81 1.39 -1.70", "Mo 0.79 2.22 -0.17", "S 2.18 1.26 1.49", "S 2.43 1.40 -1.68", "S 0.75 3.97 1.48", "S 0.81 4.13 -1.61", "Mo 3.93 2.27 0.00", "S 5.50 1.36 1.58", "S 5.56 1.39 -1.52", "S 3.93 4.09 1.58", "S 3.98 4.12 -1.52", "Mo 0.78 -3.15 -0.09", "S 2.32 -4.03 1.52", "S 2.36 -4.14 -1.59", "S -2.20 -1.27 1.50", "S -2.37 -1.37 -1.63"], "top_of_the_path": ["Li 2.91 0.47 0.70", "Mo 4.02 -3.22 0.00", "Mo 1.61 -1.60 1.36", "S 3.97 -1.39 1.59", "S 4.06 -1.43 -1.58", "Mo 5.58 -0.44 -0.08", "Mo -0.82 -0.24 0.04", "S 1.09 -1.22 -0.94", "Mo -2.37 2.31 -0.10", "S -0.81 1.40 -1.64", "Mo 0.67 2.28 -0.07", "S 0.83 0.59 1.76", "S 2.39 1.41 -1.41", "S 0.80 4.06 1.49", "S 0.81 4.13 -1.63", "Mo 4.08 2.48 -0.26", "S 5.44 1.43 1.43", "S 5.64 1.38 -1.69", "S 3.99 4.14 1.45", "S 4.03 4.30 -1.71", "Mo 0.78 -3.41 -0.10", "S 2.39 -4.04 1.63", "S 2.46 -4.15 -1.60", "S -2.30 -1.27 1.58", "S -2.26 -1.32 -1.56"]}, "run_times": ["relaxation with r²SCAN+rVV10 in our DFT code (3 atoms): 6 s on 8 vCPUs (AMD EPYC).", "starting structures, relaxed by the learned potential PET-MAD-S 1.6 (79 atoms): 52 s on 4 vCPUs (AMD EPYC).", "r²SCAN+rVV10 relaxations in our DFT code, with searches for lower electronic states, 34 runs (79 to 80 atoms): 93 to 469 s each on 16 vCPUs (AMD EPYC).", "a search for resting places and paths, by the learned potential PET-MAD-S 1.6 (80 atoms): 976 s on 8 vCPUs (Intel Xeon).", "r²SCAN+rVV10 climbing elastic band in our DFT code, with a search for lower electronic states at its top, 4 runs (80 atoms): 1,362 to 3,029 s each on 16 vCPUs (AMD EPYC, Intel Xeon).", "single points in our DFT code, with searches for lower electronic states, by r²SCAN+rVV10, rev-vdW-DF2, RPBE, 6 runs (1 to 80 atoms): 48 to 1,070 s each on 16 vCPUs (AMD EPYC, Intel Xeon 6975P-C).", "HSE06+rVV10 single point in our DFT code, started from r²SCAN+rVV10's, with searches for lower electronic states, 5 runs (1 to 80 atoms): 12 to 93 s each on one H200.", "single points in our DFT code, with searches for lower electronic states, by r²SCAN+rVV10 (79 atoms): 197 s on 16 vCPUs (AMD EPYC).", "r²SCAN+rVV10 relaxation of the solid metal in our DFT code (1 atoms): 15 s on 8 vCPUs (AMD EPYC)."]}